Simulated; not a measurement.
{"formula": "MgZnTe2", "space_group": "R3m", "property": "surface energy and band edges", "of": {"face": "(0 1 -1 5)", "terminations": ["Zn, with Te at 0.41 Å beneath it as cut", "Te, with Mg at 0.29 Å beneath it as cut"]}, "method": {"name": "r²SCAN+rVV10 on a slab", "program": "dft"}, "notes": ["The cut breaks 4.7 Mg–Te (2.74 to 2.79 Å) and 2.3 Zn–Te (2.68 Å) bonds per nm², for the two new faces together.", "The slab's two sides differ, so its energy and stress are their means, and any pair of numbers is in the order of the terminations.", "The slab is bare and stoichiometric. A learned potential (PET-OMat) chose its cut.", "The values leave out spin–orbit coupling.", "The remaining notes are on the crystal's structure and ground state.", "The gap in r²SCAN+rVV10 is typically 20 to 30% too narrow, by our tests.", "With spin–orbit coupling a gap in r²SCAN+rVV10 is usually too narrow, so it needn't be nearer the real one than the gap without."], "caution": "Some of these results are doubtful; see the notes after them.", "structure": {"cell": {"a": 4.413, "c": 21.85}, "sites": [["Mg", "3a", 0, 0, 0], ["Zn", "3a", 0, 0, 0.4994], ["Te", "3a", 0, 0, 0.1277], ["Te", "3a", 0, 0, 0.6202]], "relaxed_in": "r²SCAN+rVV10", "starting_structure": "a calculated one from the Alexandria database", "slab": {"atoms": 28, "thickness_A": 20.1, "surface_cell": {"a": 4.41, "b": 9.92, "gamma": 77.2}}}, "values": {"mean_surface_energy_J_per_m2": null, "ionisation_energy_eV": null, "electron_affinity_eV": null}, "ground_state": {"method": "r²SCAN+rVV10", "program": "dft", "energy_above_hull_meV_per_atom": 24, "magnetic_order": "none"}, "notes_on_the_results": {"notes": ["As cut, the slab seems to have an electric field inside, from a polar cut or from charge that passes between its sides, and it wasn't relaxed. Another termination of this face needn't have one. Such a field tilts a slab's levels, and makes its energy depend on its thickness. So its figures are unreliable, and none is given as a value.", "The remaining notes are on the crystal's structure and ground state.", "Another structure of this formula, one from Alexandria in space group I-42d, lies 9 meV per atom below the crystal."], "on_the_method": {"known_error": "None applies, since it gives no value."}}, "run_times": {"this_property": ["The learned potential PET-OMat, first guess at the structure, which DFT may not use (4 atoms): 10 s on 4 vCPUs (AMD EPYC).", "The learned potential PET-OMat, screening and relaxations of candidate slabs, 4 runs (at most 128 atoms): from 28 s (1 face) to 3.9 min (12 faces) on 16 vCPUs, summing to 6.8 min.", "r²SCAN+rVV10 relaxation in a fixed cell, 6 runs (cell with vacuum): from 31 s (28 atoms, 8 k-points, 5 steps) to 55 s (40 atoms, 4 k-points, 9 steps) on 16 vCPUs (AMD EPYC), summing to 4.1 min.", "r²SCAN+rVV10 single point, 13 runs (cell with vacuum): from 19 s (28 atoms, 9 k-points) to 2.1 min (28 atoms, 78 k-points) on 16 vCPUs (AMD EPYC), summing to 10 min.", "r²SCAN+rVV10 single point, 7 runs: from 8 s (4 atoms, 99 k-points) to 81 s (4 atoms, 1,794 k-points) on 4 vCPUs (AMD EPYC), summing to 2.9 min.", "r²SCAN+rVV10 single point with band energies, 3 runs (cell with vacuum): from 66 s (40 atoms, 9 k-points, bands at 20 k-points) to 2.2 min (56 atoms, 9 k-points, bands at 20 k-points) on 16 vCPUs (AMD EPYC), summing to 4.7 min.", "r²SCAN+rVV10 single point with band energies, 2 runs (4 atoms, bands at 1 k-point): 5 s (64 k-points) and 6 s (108 k-points) on 4 vCPUs (AMD EPYC).", "HSE06 single point, 4 runs: from 7 s (4 atoms, 108 k-points) to 1.8 min (40 atoms, 4 k-points, cell with vacuum) on 16 vCPUs (AMD EPYC), summing to 3.4 min.", "Together these used 8.1 vCPU-hours.", "These runs were for 5 cuts of its faces together."]}}